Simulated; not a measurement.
{"formula": "Ta5Ir4Pd", "space_group": "P4/mmm", "property": "optical response and colour of a metal", "method": {"name": "r²SCAN", "program": "dft", "known_error": "In our tests on 21 metals, its reflectance near 633 nm missed the measured one by 4 percentage points in the median, but by 19 to 28 in copper, TiN and AuAl₂, and in an earlier test by 38 in VN."}, "notes": ["The spectrum is that of independent particles, without local fields or spin–orbit coupling. The free electrons' damping isn't calculated, but taken as 0.1 eV. The transitions between bands are smeared by 0.1 eV, and their lifetimes, which would smooth peaks and dips, are left out.", "A reflectance is a flat surface's at normal incidence, and the colour is that of its mirror reflection in daylight. They and ε are means over polarisations. The film is free-standing and has that mean ε, and the sunlight is AM1.5G. The sphere is far smaller than the wavelength, and a value for a range is a mean over photon energy. The dip is the lowest clear local minimum from 390 to 750 nm, and its place is only rough.", "The lowest plasmon is taken as the first energy at which ε₁ rises through zero with an ε₂ under 2, or under 5 if that zero is sharp. The strongest peak of energy loss can lie far higher. Over 8 eV ε₁ often grazes zero, so the plasmon can be many eV wide, and another zero could have counted. Its energy hasn't been tested against measurement."], "structure": {"cell": {"a": 2.853, "c": 19.524}, "sites": [["Ta", "1a", 0, 0, 0], ["Ta", "2g", 0, 0, 0.1981], ["Ta", "2g", 0, 0, 0.3952], ["Ir", "2h", 0.5, 0.5, 0.0984], ["Ir", "2h", 0.5, 0.5, 0.2977], ["Pd", "1d", 0.5, 0.5, 0.5]], "relaxed_in": "r²SCAN", "starting_structure": "a calculated one from the Alexandria database"}, "values": {"unscreened_plasma_energy_of_free_electrons_eV": 6.44, "least_unscreened_plasma_energy_over_polarisations_eV": 5.09, "polarisation_of_plasmon_and_onset": "across c", "lowest_plasmon_eV": 14.72, "interband_onset_eV": null, "reflectance_percent": {"450 nm": 55, "550 nm": 50, "633 nm": 44, "650 nm": 43}, "permittivity_at_633_nm": {"ε1": 7.4, "ε2": 15}, "dip_in_reflectance": {"wavelength_nm": 660, "reflectance_percent": 43}, "interband_ε2": {"0.5 eV": 67, "0.75 eV": 39, "1 eV": 22, "1.25 eV": 16, "1.5 eV": 14, "2 eV": 15, "3 eV": 21, "5 eV": 13}, "colour_CIELAB": {"L*": 75, "a*": -2, "b*": -6, "C*": 6}, "sunlight_absorbed_by_an_opaque_piece_percent": 38, "daylight_through_a_10_nm_film_percent": 21, "width_of_hyperbolic_range_eV": 0.0, "absorption_of_a_small_sphere_in_water_um2_per_um3": {"400 to 700 nm": 11, "700 to 1350 nm": 6.9}, "mean_interband_ε2_from_800_to_2500_nm": 27}, "ground_state": {"method": "r²SCAN", "program": "dft", "energy_above_hull_meV_per_atom": 37, "magnetic_order": "none"}, "notes_on_the_results": {"notes": ["The free electrons' plasma energy is 6.44 eV (7.0 across c and 5.1 along c). The plasmon is given for light polarised across c, where the crystal conducts best. That polarisation's ε₁ first rises through zero at 1.71 eV, but with an ε₂ of 16 that is too damped to count as a plasmon. The lowest zero that is sharp, or has little loss, is the plasmon at 14.72 eV.", "Up to 8 eV, the mean ε₂ of the transitions between bands has a local peak of 25 at 2.6 eV. For light polarised across c, the ε₂ of the transitions between bands is already over 1 at 0.3 eV, the lowest energy that is looked at, so no onset is given. A clear window, in which it stays under 1 just above the plasmon, is looked for only where the plasmon lies under 5 eV.", "At 633 nm, depending on the polarisation, it reflects 44% across c and 42% along c, a contrast of 3 points by the unrounded values.", "Between 0.5 and 5 eV, a small sphere of it in water absorbs with its most prominent peak at 1.66 eV, where its cross-section for each volume is 13 μm² per μm³ and ε is −2.2 + 9.4i for the polarisation that absorbs most. By 5 eV that cross-section has risen further, to 39. The sphere's plasmon needs ε₁ near −3.5 and a small ε₂.", "From 2.77 eV to 5.27 eV, ε₁ is negative for one polarisation and positive for another. But to count as hyperbolic it has to be larger in size than ε₂ in both, and no such range is 0.05 eV wide. Within that stretch it comes nearest at 3.92 eV, where ε is −4.4 + 16i across c and 3.7 + 13i along c."]}, "run_times": {"this_property": ["r²SCAN single point with independent-particle optics (10 atoms, 484 k-points, 242-point k-mesh for the optics, 179 bands, k·p interpolation between the k-points): 2.2 min on 4 vCPUs (AMD EPYC)."]}}